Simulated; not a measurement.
{"series": "Ions by the loss of Cl from AlCl2X, in the gas", "what_changes": "the ligand X", "about": "These values are gathered from the members' own records, and the series may have further members that aren't given here. A pair of members is compared in the methods that have both. The methods disagree on it if two put it in opposite orders, each by more than any stated margin, and it's otherwise too close to tell if one is within that margin. Signs are counted likewise. A percentage is null where the mean size is within the margin. Agreement between methods doesn't show that they're right.", "quantities": [{"quantity": "the threshold at 0 K of dissociative attachment, with the electron on what is lost, in eV", "methods_and_checks": ["A threshold is the least energy that an electron has to bring for the parts at rest, with no barrier or resonance calculated, and a negative one means that the step gives out energy. Single points in PySCF, in a triple-zeta basis with diffuse functions (quadruple zeta for CCSD(T)), on ωB97X-D3(BJ) structures, with a shared spin–orbit shift and, unless the value is vertical, zero-point energy. A member may never have been made. Each ion has the lowest form that any start reached. Other isomers weren't searched for, and may lie lower. Thresholds of attachment aren't checked against measurements."], "members": [{"member": "e⁻ + AlCpCl2 → AlCpCl + Cl⁻ (X = Cp)", "ωB97M-V": 1.33, "PBE0-D3(BJ)": 1.2, "r²SCAN-D4": 1.18, "B2GP-PLYP-D3(BJ)": 1.29, "CCSD(T)": 1.32}, {"member": "e⁻ + AlHCl2 → AlHCl + Cl⁻ (X = H)", "ωB97M-V": 1.53, "PBE0-D3(BJ)": 1.4, "r²SCAN-D4": 1.4, "B2GP-PLYP-D3(BJ)": 1.49, "CCSD(T)": 1.54}, {"member": "e⁻ + AlMeCl2 → AlMeCl + Cl⁻ (X = Me)", "ωB97M-V": 1.59, "PBE0-D3(BJ)": 1.45, "r²SCAN-D4": 1.46, "B2GP-PLYP-D3(BJ)": 1.54, "CCSD(T)": 1.59}, {"member": "e⁻ + AlEtCl2 → AlEtCl + Cl⁻ (X = Et)", "ωB97M-V": 1.58, "PBE0-D3(BJ)": 1.44, "r²SCAN-D4": 1.45, "B2GP-PLYP-D3(BJ)": 1.53, "CCSD(T)": 1.59}, {"member": "e⁻ + Al(nPr)Cl2 → Al(nPr)Cl + Cl⁻ (X = nPr, propyl)", "ωB97M-V": 1.57, "PBE0-D3(BJ)": 1.44, "r²SCAN-D4": 1.44, "B2GP-PLYP-D3(BJ)": 1.51, "CCSD(T)": 1.58}, {"member": "e⁻ + Al(iPr)Cl2 → Al(iPr)Cl + Cl⁻ (X = iPr, isopropyl)", "ωB97M-V": 1.54, "PBE0-D3(BJ)": 1.41, "r²SCAN-D4": 1.41, "B2GP-PLYP-D3(BJ)": 1.49, "CCSD(T)": 1.56}, {"member": "e⁻ + Al(nBu)Cl2 → Al(nBu)Cl + Cl⁻ (X = nBu, butyl)", "ωB97M-V": 1.64, "PBE0-D3(BJ)": 1.48, "r²SCAN-D4": 1.47, "B2GP-PLYP-D3(BJ)": 1.56, "CCSD(T)": 1.61}, {"member": "e⁻ + Al(iBu)Cl2 → Al(iBu)Cl + Cl⁻ (X = iBu, isobutyl)", "ωB97M-V": 1.59, "PBE0-D3(BJ)": 1.43, "r²SCAN-D4": 1.44, "B2GP-PLYP-D3(BJ)": 1.53, "CCSD(T)": 1.58}, {"member": "e⁻ + Al(tBu)Cl2 → Al(tBu)Cl + Cl⁻ (X = tBu, tert-butyl)", "ωB97M-V": 1.53, "PBE0-D3(BJ)": 1.39, "r²SCAN-D4": 1.39, "B2GP-PLYP-D3(BJ)": 1.49, "CCSD(T)": 1.53}, {"member": "e⁻ + Al(CH2tBu)Cl2 → Al(CH2tBu)Cl + Cl⁻ (X = CH2tBu, neopentyl)", "ωB97M-V": 1.59, "PBE0-D3(BJ)": 1.43, "r²SCAN-D4": 1.43, "B2GP-PLYP-D3(BJ)": 1.51, "CCSD(T)": 1.57}, {"member": "e⁻ + Al(CH2SiMe3)Cl2 → Al(CH2SiMe3)Cl + Cl⁻ (X = CH2SiMe3, trimethylsilylmethyl)", "ωB97M-V": 1.61, "PBE0-D3(BJ)": 1.46, "r²SCAN-D4": 1.46, "B2GP-PLYP-D3(BJ)": 1.53, "CCSD(T)": 1.58}, {"member": "e⁻ + Al(CH2Ph)Cl2 → Al(CH2Ph)Cl + Cl⁻ (X = CH2Ph, benzyl)", "ωB97M-V": 1.55, "PBE0-D3(BJ)": 1.41, "r²SCAN-D4": 1.41, "B2GP-PLYP-D3(BJ)": 1.5, "CCSD(T)": 1.56}, {"member": "e⁻ + Al(CF3)Cl2 → Al(CF3)Cl + Cl⁻ (X = CF3, trifluoromethyl)", "ωB97M-V": 1.46, "PBE0-D3(BJ)": 1.33, "r²SCAN-D4": 1.34, "B2GP-PLYP-D3(BJ)": 1.42, "CCSD(T)": 1.48}, {"member": "e⁻ + Al(vinyl)Cl2 → Al(vinyl)Cl + Cl⁻ (X = vinyl, vinyl)", "ωB97M-V": 1.62, "PBE0-D3(BJ)": 1.47, "r²SCAN-D4": 1.47, "B2GP-PLYP-D3(BJ)": 1.56, "CCSD(T)": 1.61}, {"member": "e⁻ + AlPhCl2 → AlPhCl + Cl⁻ (X = Ph)", "ωB97M-V": 1.63, "PBE0-D3(BJ)": 1.48, "r²SCAN-D4": 1.48, "B2GP-PLYP-D3(BJ)": 1.57, "CCSD(T)": 1.62}, {"member": "e⁻ + Al(SiH3)Cl2 → Al(SiH3)Cl + Cl⁻ (X = SiH3, silyl)", "ωB97M-V": 1.45, "PBE0-D3(BJ)": 1.34, "r²SCAN-D4": 1.35, "B2GP-PLYP-D3(BJ)": 1.42, "CCSD(T)": 1.49}, {"member": "e⁻ + Al(SiMe3)Cl2 → Al(SiMe3)Cl + Cl⁻ (X = SiMe3, trimethylsilyl)", "ωB97M-V": 1.48, "PBE0-D3(BJ)": 1.37, "r²SCAN-D4": 1.37, "B2GP-PLYP-D3(BJ)": 1.45, "CCSD(T)": 1.51}, {"member": "e⁻ + Al(SiCl3)Cl2 → Al(SiCl3)Cl + Cl⁻ (X = SiCl3, trichlorosilyl)", "ωB97M-V": 1.38, "PBE0-D3(BJ)": 1.28, "r²SCAN-D4": 1.28, "B2GP-PLYP-D3(BJ)": 1.36, "CCSD(T)": 1.43}, {"member": "e⁻ + Al(GeH3)Cl2 → Al(GeH3)Cl + Cl⁻ (X = GeH3, germyl)", "ωB97M-V": 1.44, "PBE0-D3(BJ)": 1.33, "r²SCAN-D4": 1.33, "B2GP-PLYP-D3(BJ)": 1.41, "CCSD(T)": 1.47}, {"member": "e⁻ + AlFCl2 → AlFCl + Cl⁻ (X = F)", "ωB97M-V": 1.44, "PBE0-D3(BJ)": 1.31, "r²SCAN-D4": 1.32, "B2GP-PLYP-D3(BJ)": 1.39, "CCSD(T)": 1.46}, {"member": "e⁻ + AlCl3 → AlCl2 + Cl⁻ (X = Cl)", "ωB97M-V": 1.42, "PBE0-D3(BJ)": 1.29, "r²SCAN-D4": 1.29, "B2GP-PLYP-D3(BJ)": 1.37, "CCSD(T)": 1.44}, {"member": "e⁻ + AlCl2Br → AlClBr + Cl⁻ (X = Br)", "ωB97M-V": 1.39, "PBE0-D3(BJ)": 1.26, "r²SCAN-D4": 1.26, "B2GP-PLYP-D3(BJ)": 1.34, "CCSD(T)": 1.41}, {"member": "e⁻ + AlCl2(NCO) → AlCl(NCO) + Cl⁻ (X = NCO, isocyanato)", "ωB97M-V": 1.52, "PBE0-D3(BJ)": 1.37, "r²SCAN-D4": 1.36, "B2GP-PLYP-D3(BJ)": 1.45, "CCSD(T)": 1.51}, {"member": "e⁻ + AlCl2(NH2) → AlCl(NH2) + Cl⁻ (X = NH2, amido)", "ωB97M-V": 1.6, "PBE0-D3(BJ)": 1.44, "r²SCAN-D4": 1.43, "B2GP-PLYP-D3(BJ)": 1.53, "CCSD(T)": 1.58}, {"member": "e⁻ + AlCl2(NHMe) → AlCl(NHMe) + Cl⁻ (X = NHMe, methylamido)", "ωB97M-V": 1.6, "PBE0-D3(BJ)": 1.44, "r²SCAN-D4": 1.43, "B2GP-PLYP-D3(BJ)": 1.53, "CCSD(T)": 1.58}, {"member": "e⁻ + AlCl2(NHtBu) → AlCl(NHtBu) + Cl⁻ (X = NHtBu, tert-butylamido)", "ωB97M-V": 1.59, "PBE0-D3(BJ)": 1.4, "r²SCAN-D4": 1.39, "B2GP-PLYP-D3(BJ)": 1.5, "CCSD(T)": 1.55}, {"member": "e⁻ + AlCl2(NMe2) → AlCl(NMe2) + Cl⁻ (X = NMe2, dimethylamido)", "ωB97M-V": 1.61, "PBE0-D3(BJ)": 1.44, "r²SCAN-D4": 1.43, "B2GP-PLYP-D3(BJ)": 1.54, "CCSD(T)": 1.58}, {"member": "e⁻ + AlCl2(NEtMe) → AlCl(NEtMe) + Cl⁻ (X = NEtMe, ethylmethylamido)", "ωB97M-V": 1.62, "PBE0-D3(BJ)": 1.44, "r²SCAN-D4": 1.42, "B2GP-PLYP-D3(BJ)": 1.55, "CCSD(T)": 1.59}, {"member": "e⁻ + AlCl2(NEt2) → AlCl(NEt2) + Cl⁻ (X = NEt2, diethylamido)", "ωB97M-V": 1.62, "PBE0-D3(BJ)": 1.44, "r²SCAN-D4": 1.42, "B2GP-PLYP-D3(BJ)": 1.56, "CCSD(T)": 1.6}, {"member": "e⁻ + AlCl2(NiPr2) → AlCl(NiPr2) + Cl⁻ (X = NiPr2, diisopropylamido)", "ωB97M-V": 1.62, "PBE0-D3(BJ)": 1.45, "r²SCAN-D4": 1.42, "B2GP-PLYP-D3(BJ)": 1.54}, {"member": "e⁻ + AlCl2(NC4H8) → AlCl(NC4H8) + Cl⁻ (X = NC4H8, pyrrolidino)", "ωB97M-V": 1.62, "PBE0-D3(BJ)": 1.45, "r²SCAN-D4": 1.44, "B2GP-PLYP-D3(BJ)": 1.54, "CCSD(T)": 1.58}, {"member": "e⁻ + AlCl2(NSi2H6) → AlCl(NSi2H6) + Cl⁻ (X = NSi2H6, disilylamido)", "ωB97M-V": 1.54, "PBE0-D3(BJ)": 1.39, "r²SCAN-D4": 1.37, "B2GP-PLYP-D3(BJ)": 1.48, "CCSD(T)": 1.52}, {"member": "e⁻ + AlCl2(hmds) → AlCl(hmds) + Cl⁻ (X = hmds, bis(trimethylsilyl)amido)", "ωB97M-V": 1.66, "PBE0-D3(BJ)": 1.53, "r²SCAN-D4": 1.49, "B2GP-PLYP-D3(BJ)": 1.6}, {"member": "e⁻ + AlCl2(OH) → AlCl(OH) + Cl⁻ (X = OH, hydroxo)", "ωB97M-V": 1.5, "PBE0-D3(BJ)": 1.36, "r²SCAN-D4": 1.36, "B2GP-PLYP-D3(BJ)": 1.45, "CCSD(T)": 1.51}, {"member": "e⁻ + AlCl2(OMe) → AlCl(OMe) + Cl⁻ (X = OMe, methoxo)", "ωB97M-V": 1.52, "PBE0-D3(BJ)": 1.37, "r²SCAN-D4": 1.37, "B2GP-PLYP-D3(BJ)": 1.46, "CCSD(T)": 1.51}, {"member": "e⁻ + AlCl2(OEt) → AlCl(OEt) + Cl⁻ (X = OEt, ethoxo)", "ωB97M-V": 1.53, "PBE0-D3(BJ)": 1.38, "r²SCAN-D4": 1.38, "B2GP-PLYP-D3(BJ)": 1.46, "CCSD(T)": 1.52}, {"member": "e⁻ + AlCl2(OiPr) → AlCl(OiPr) + Cl⁻ (X = OiPr, isopropoxo)", "ωB97M-V": 1.54, "PBE0-D3(BJ)": 1.38, "r²SCAN-D4": 1.38, "B2GP-PLYP-D3(BJ)": 1.46, "CCSD(T)": 1.52}, {"member": "e⁻ + AlCl2(OtBu) → AlCl(OtBu) + Cl⁻ (X = OtBu, tert-butoxo)", "ωB97M-V": 1.54, "PBE0-D3(BJ)": 1.38, "r²SCAN-D4": 1.38, "B2GP-PLYP-D3(BJ)": 1.47, "CCSD(T)": 1.53}, {"member": "e⁻ + AlCl2(OCH2CF3) → AlCl(OCH2CF3) + Cl⁻ (X = OCH2CF3, 2,2,2-trifluoroethoxo)", "ωB97M-V": 1.62, "PBE0-D3(BJ)": 1.44, "r²SCAN-D4": 1.48, "B2GP-PLYP-D3(BJ)": 1.51, "CCSD(T)": 1.59}, {"member": "e⁻ + AlCl2(OPh) → AlCl(OPh) + Cl⁻ (X = OPh, phenoxo)", "ωB97M-V": 1.51, "PBE0-D3(BJ)": 1.35, "r²SCAN-D4": 1.35, "B2GP-PLYP-D3(BJ)": 1.44, "CCSD(T)": 1.5}, {"member": "e⁻ + AlCl2(OSiH3) → AlCl(OSiH3) + Cl⁻ (X = OSiH3, siloxo)", "ωB97M-V": 1.5, "PBE0-D3(BJ)": 1.35, "r²SCAN-D4": 1.35, "B2GP-PLYP-D3(BJ)": 1.44, "CCSD(T)": 1.5}, {"member": "e⁻ + AlCl2(OSiMe3) → AlCl(OSiMe3) + Cl⁻ (X = OSiMe3, trimethylsiloxo)", "ωB97M-V": 1.53, "PBE0-D3(BJ)": 1.38, "r²SCAN-D4": 1.38, "B2GP-PLYP-D3(BJ)": 1.46, "CCSD(T)": 1.53}, {"member": "e⁻ + AlCl2(SH) → AlCl(SH) + Cl⁻ (X = SH, sulfanyl)", "ωB97M-V": 1.45, "PBE0-D3(BJ)": 1.32, "r²SCAN-D4": 1.31, "B2GP-PLYP-D3(BJ)": 1.4, "CCSD(T)": 1.46}, {"member": "e⁻ + AlCl2(SMe) → AlCl(SMe) + Cl⁻ (X = SMe, methanethiolato)", "ωB97M-V": 1.49, "PBE0-D3(BJ)": 1.35, "r²SCAN-D4": 1.34, "B2GP-PLYP-D3(BJ)": 1.43, "CCSD(T)": 1.49}, {"member": "e⁻ + AlCl2(StBu) → AlCl(StBu) + Cl⁻ (X = StBu, tert-butanethiolato)", "ωB97M-V": 1.49, "PBE0-D3(BJ)": 1.33, "r²SCAN-D4": 1.32, "B2GP-PLYP-D3(BJ)": 1.42, "CCSD(T)": 1.48}, {"member": "e⁻ + AlCl2(hfac) → AlCl(hfac) + Cl⁻ (X = hfac, hexafluoroacetylacetonato)", "ωB97M-V": 0.92, "PBE0-D3(BJ)": 0.93, "r²SCAN-D4": 0.93, "B2GP-PLYP-D3(BJ)": 1.03}, {"member": "e⁻ + AlCl2(Me-amd) → AlCl(Me-amd) + Cl⁻ (X = Me-amd, N,N'-dimethylacetamidinato)", "ωB97M-V": 1.88, "PBE0-D3(BJ)": 1.7, "r²SCAN-D4": 1.68, "B2GP-PLYP-D3(BJ)": 1.81, "CCSD(T)": 1.83}, {"member": "e⁻ + AlCl2(iPr-amd) → AlCl(iPr-amd) + Cl⁻ (X = iPr-amd, N,N'-diisopropylacetamidinato)", "ωB97M-V": 1.92, "PBE0-D3(BJ)": 1.75, "r²SCAN-D4": 1.72, "B2GP-PLYP-D3(BJ)": 1.86}, {"member": "e⁻ + AlCl2(dmae) → AlCl(dmae) + Cl⁻ (X = dmae, 2-dimethylaminoethoxo)", "ωB97M-V": 1.95, "PBE0-D3(BJ)": 1.76, "r²SCAN-D4": 1.74, "B2GP-PLYP-D3(BJ)": 1.88, "CCSD(T)": 1.89}, {"member": "e⁻ + AlCl2(dmp) → AlCl(dmp) + Cl⁻ (X = dmp, 3-dimethylaminopropyl)", "ωB97M-V": 1.97, "PBE0-D3(BJ)": 1.78, "r²SCAN-D4": 1.75, "B2GP-PLYP-D3(BJ)": 1.9, "CCSD(T)": 1.9}], "agreement": {"margin": 0.05, "all methods": {"on_each_member's_sign": {"agree": 50, "disagree": 0}, "on_each_pair's_order": {"agree": 680, "disagree": 0, "too_close_to_tell": 545}}, "PBE0-D3(BJ) against ωB97M-V": {"on_each_member's_sign": {"agree": 50, "disagree": 0}, "on_each_pair's_order": {"agree": 747, "disagree": 0, "too_close_to_tell": 478}, "mean_difference": -0.146, "mean_absolute_difference_as_percent_of_the_mean_size": 9.4, "mean_absolute_difference_in_changes_between_members_as_percent_of_their_mean_size": 19.5}, "r²SCAN-D4 against ωB97M-V": {"on_each_member's_sign": {"agree": 50, "disagree": 0}, "on_each_pair's_order": {"agree": 712, "disagree": 0, "too_close_to_tell": 513}, "mean_difference": -0.151, "mean_absolute_difference_as_percent_of_the_mean_size": 9.8, "mean_absolute_difference_in_changes_between_members_as_percent_of_their_mean_size": 24.6}, "B2GP-PLYP-D3(BJ) against ωB97M-V": {"on_each_member's_sign": {"agree": 50, "disagree": 0}, "on_each_pair's_order": {"agree": 757, "disagree": 0, "too_close_to_tell": 468}, "mean_difference": -0.0572, "mean_absolute_difference_as_percent_of_the_mean_size": 4.0, "mean_absolute_difference_in_changes_between_members_as_percent_of_their_mean_size": 16.1}, "CCSD(T) against ωB97M-V": {"on_each_member's_sign": {"agree": 46, "disagree": 0}, "on_each_pair's_order": {"agree": 579, "disagree": 0, "too_close_to_tell": 456}, "mean_difference": -0.00696, "mean_absolute_difference_as_percent_of_the_mean_size": 1.3, "mean_absolute_difference_in_changes_between_members_as_percent_of_their_mean_size": 22.7}}}, {"quantity": "the threshold at 0 K of dissociative ionisation, in eV", "methods_and_checks": ["A threshold is the least energy that an electron has to bring for the parts at rest, with no barrier or resonance calculated, and a negative one means that the step gives out energy. Single points in PySCF, in a triple-zeta basis with diffuse functions (quadruple zeta for CCSD(T)), on ωB97X-D3(BJ) structures, with a shared spin–orbit shift and, unless the value is vertical, zero-point energy. A member may never have been made. Each ion has the lowest form that any start reached. Other isomers weren't searched for, and may lie lower. The check that follows covers only the members that are marked as within it. On 16 measured thresholds of dissociative ionisation (of halomethanes, three hydrides and three carbonyls), ωB97M-V is off by a mean of 0.25 eV (2.1%), which passes the limit of 3% that was set beforehand, as do its trends."], "members": [{"member": "e⁻ + AlCpCl2 → AlCpCl⁺ + Cl + 2 e⁻ (X = Cp)", "ωB97M-V": 10.69, "PBE0-D3(BJ)": 10.66, "r²SCAN-D4": 10.73, "B2GP-PLYP-D3(BJ)": 10.64, "CCSD(T)": 10.72}, {"member": "e⁻ + AlHCl2 → AlHCl⁺ + Cl + 2 e⁻ (X = H)", "ωB97M-V": 12.44, "PBE0-D3(BJ)": 12.46, "r²SCAN-D4": 12.55, "B2GP-PLYP-D3(BJ)": 12.4, "CCSD(T)": 12.48}, {"member": "e⁻ + AlMeCl2 → AlMeCl⁺ + Cl + 2 e⁻ (X = Me)", "ωB97M-V": 12.0, "PBE0-D3(BJ)": 12.0, "r²SCAN-D4": 12.09, "B2GP-PLYP-D3(BJ)": 11.96, "CCSD(T)": 12.06}, {"member": "e⁻ + AlEtCl2 → AlEtCl⁺ + Cl + 2 e⁻ (X = Et)", "ωB97M-V": 11.9, "PBE0-D3(BJ)": 11.88, "r²SCAN-D4": 11.98, "B2GP-PLYP-D3(BJ)": 11.85, "CCSD(T)": 11.96}, {"member": "e⁻ + Al(nPr)Cl2 → Al(nPr)Cl⁺ + Cl + 2 e⁻ (X = nPr, propyl)", "ωB97M-V": 11.59, "PBE0-D3(BJ)": 11.56, "r²SCAN-D4": 11.64, "B2GP-PLYP-D3(BJ)": 11.61, "CCSD(T)": 11.69}, {"member": "e⁻ + Al(iPr)Cl2 → Al(iPr)Cl⁺ + Cl + 2 e⁻ (X = iPr, isopropyl)", "ωB97M-V": 11.79, "PBE0-D3(BJ)": 11.75, "r²SCAN-D4": 11.86, "B2GP-PLYP-D3(BJ)": 11.73, "CCSD(T)": 11.86}, {"member": "e⁻ + Al(CH2tBu)Cl2 → Al(CH2tBu)Cl⁺ + Cl + 2 e⁻ (X = CH2tBu, neopentyl)", "ωB97M-V": 11.44, "PBE0-D3(BJ)": 11.36, "r²SCAN-D4": 11.44, "B2GP-PLYP-D3(BJ)": 11.43, "CCSD(T)": 11.51}, {"member": "e⁻ + Al(CH2SiMe3)Cl2 → Al(CH2SiMe3)Cl⁺ (rearranged) + Cl + 2 e⁻ (X = CH2SiMe3, trimethylsilylmethyl)", "note": "Al(CH2SiMe3)Cl⁺ has 1 new Al–C contact at a bonding distance (2.11 Å) and 1 new Al–Si contact at a bonding distance (2.59 Å). So this value isn't comparable with an intact ion's.", "ωB97M-V": 11.33, "PBE0-D3(BJ)": 11.25, "r²SCAN-D4": 11.31, "B2GP-PLYP-D3(BJ)": 11.33, "CCSD(T)": 11.42}, {"member": "e⁻ + Al(CH2Ph)Cl2 → Al(CH2Ph)Cl⁺ (rearranged) + Cl + 2 e⁻ (X = CH2Ph, benzyl)", "note": "Al(CH2Ph)Cl⁺ has 2 new Al–C contacts at a bonding distance (2.16, 2.19 Å). So this value isn't comparable with an intact ion's.", "ωB97M-V": 11.43, "PBE0-D3(BJ)": 11.37, "r²SCAN-D4": 11.43, "B2GP-PLYP-D3(BJ)": 11.44, "CCSD(T)": 11.51}, {"member": "e⁻ + Al(CF3)Cl2 → Al(CF3)Cl⁺ (rearranged) + Cl + 2 e⁻ (X = CF3, trifluoromethyl)", "note": "Al(CF3)Cl⁺ has 1 stretched or broken F–C bond (2.95 Å) and 1 new Al–F contact at a bonding distance (1.61 Å). So this value isn't comparable with an intact ion's.", "ωB97M-V": 11.4, "PBE0-D3(BJ)": 11.53, "r²SCAN-D4": 11.49, "B2GP-PLYP-D3(BJ)": 11.3, "CCSD(T)": 11.34}, {"member": "e⁻ + Al(vinyl)Cl2 → Al(vinyl)Cl⁺ + Cl + 2 e⁻ (X = vinyl, vinyl)", "ωB97M-V": 12.05, "PBE0-D3(BJ)": 12.04, "r²SCAN-D4": 12.14, "B2GP-PLYP-D3(BJ)": 12.01, "CCSD(T)": 12.13}, {"member": "e⁻ + AlPhCl2 → AlPhCl⁺ + Cl + 2 e⁻ (X = Ph)", "ωB97M-V": 11.89, "PBE0-D3(BJ)": 11.86, "r²SCAN-D4": 11.95, "B2GP-PLYP-D3(BJ)": 11.83, "CCSD(T)": 11.96}, {"member": "e⁻ + Al(SiH3)Cl2 → Al(SiH3)Cl⁺ + Cl + 2 e⁻ (X = SiH3, silyl)", "ωB97M-V": 11.71, "PBE0-D3(BJ)": 11.75, "r²SCAN-D4": 11.86, "B2GP-PLYP-D3(BJ)": 11.67, "CCSD(T)": 11.8}, {"member": "e⁻ + Al(SiMe3)Cl2 → Al(SiMe3)Cl⁺ (rearranged) + Cl + 2 e⁻ (X = SiMe3, trimethylsilyl)", "note": "Al(SiMe3)Cl⁺ has 1 stretched or broken Al–Si bond (3.61 Å) and 1 new Si–Cl contact at a bonding distance (2.21 Å). So this value isn't comparable with an intact ion's.", "ωB97M-V": 10.7, "PBE0-D3(BJ)": 10.98, "r²SCAN-D4": 11.22, "B2GP-PLYP-D3(BJ)": 10.88, "CCSD(T)": 11.04}, {"member": "e⁻ + Al(SiCl3)Cl2 → Al(SiCl3)Cl⁺ + Cl + 2 e⁻ (X = SiCl3, trichlorosilyl)", "ωB97M-V": 12.05, "PBE0-D3(BJ)": 12.05, "r²SCAN-D4": 12.15, "B2GP-PLYP-D3(BJ)": 12.01, "CCSD(T)": 12.13}, {"member": "e⁻ + Al(GeH3)Cl2 → Al(GeH3)Cl⁺ + Cl + 2 e⁻ (X = GeH3, germyl)", "ωB97M-V": 11.72, "PBE0-D3(BJ)": 11.73, "r²SCAN-D4": 11.85, "B2GP-PLYP-D3(BJ)": 11.67, "CCSD(T)": 11.8}, {"member": "e⁻ + AlFCl2 → AlFCl⁺ + Cl + 2 e⁻ (X = F)", "ωB97M-V": 13.14, "PBE0-D3(BJ)": 13.15, "r²SCAN-D4": 13.23, "B2GP-PLYP-D3(BJ)": 13.1, "CCSD(T)": 13.17}, {"member": "e⁻ + AlCl3 → AlCl2⁺ + Cl + 2 e⁻ (X = Cl)", "ωB97M-V": 12.74, "PBE0-D3(BJ)": 12.75, "r²SCAN-D4": 12.82, "B2GP-PLYP-D3(BJ)": 12.69, "CCSD(T)": 12.79}, {"member": "e⁻ + AlCl2Br → AlClBr⁺ + Cl + 2 e⁻ (X = Br)", "ωB97M-V": 12.58, "PBE0-D3(BJ)": 12.57, "r²SCAN-D4": 12.64, "B2GP-PLYP-D3(BJ)": 12.51, "CCSD(T)": 12.61}, {"member": "e⁻ + AlCl2(NCO) → AlCl(NCO)⁺ + Cl + 2 e⁻ (X = NCO, isocyanato)", "ωB97M-V": 12.68, "PBE0-D3(BJ)": 12.7, "r²SCAN-D4": 12.77, "B2GP-PLYP-D3(BJ)": 12.65, "CCSD(T)": 12.74}, {"member": "e⁻ + AlCl2(NH2) → AlCl(NH2)⁺ + Cl + 2 e⁻ (X = NH2, amido)", "ωB97M-V": 12.34, "PBE0-D3(BJ)": 12.34, "r²SCAN-D4": 12.43, "B2GP-PLYP-D3(BJ)": 12.31, "CCSD(T)": 12.4}, {"member": "e⁻ + AlCl2(NHMe) → AlCl(NHMe)⁺ + Cl + 2 e⁻ (X = NHMe, methylamido)", "ωB97M-V": 12.25, "PBE0-D3(BJ)": 12.24, "r²SCAN-D4": 12.33, "B2GP-PLYP-D3(BJ)": 12.19, "CCSD(T)": 12.29}, {"member": "e⁻ + AlCl2(NHtBu) → AlCl(NHtBu)⁺ (rearranged) + Cl + 2 e⁻ (X = NHtBu, tert-butylamido)", "note": "AlCl(NHtBu)⁺ has 1 new Al–C contact at a bonding distance (2.23 Å). So this value isn't comparable with an intact ion's.", "ωB97M-V": 11.58, "PBE0-D3(BJ)": 11.51, "r²SCAN-D4": 11.59, "B2GP-PLYP-D3(BJ)": 11.59, "CCSD(T)": 11.67}, {"member": "e⁻ + AlCl2(NMe2) → AlCl(NMe2)⁺ + Cl + 2 e⁻ (X = NMe2, dimethylamido)", "ωB97M-V": 12.18, "PBE0-D3(BJ)": 12.16, "r²SCAN-D4": 12.25, "B2GP-PLYP-D3(BJ)": 12.11, "CCSD(T)": 12.21}, {"member": "e⁻ + AlCl2(NEtMe) → AlCl(NEtMe)⁺ (rearranged) + Cl + 2 e⁻ (X = NEtMe, ethylmethylamido)", "note": "AlCl(NEtMe)⁺ has 1 new Al–C contact at a bonding distance (2.26 Å). So this value isn't comparable with an intact ion's.", "ωB97M-V": 11.65, "PBE0-D3(BJ)": 11.59, "r²SCAN-D4": 11.66, "B2GP-PLYP-D3(BJ)": 11.66, "CCSD(T)": 11.73}, {"member": "e⁻ + AlCl2(NEt2) → AlCl(NEt2)⁺ + Cl + 2 e⁻ (X = NEt2, diethylamido)", "ωB97M-V": 11.51, "PBE0-D3(BJ)": 11.43, "r²SCAN-D4": 11.5, "B2GP-PLYP-D3(BJ)": 11.52, "CCSD(T)": 11.59}, {"member": "e⁻ + AlCl2(NiPr2) → AlCl(NiPr2)⁺ + Cl + 2 e⁻ (X = NiPr2, diisopropylamido)", "ωB97M-V": 11.27, "PBE0-D3(BJ)": 11.19, "r²SCAN-D4": 11.25, "B2GP-PLYP-D3(BJ)": 11.27}, {"member": "e⁻ + AlCl2(NC4H8) → AlCl(NC4H8)⁺ + Cl + 2 e⁻ (X = NC4H8, pyrrolidino)", "ωB97M-V": 12.04, "PBE0-D3(BJ)": 12.0, "r²SCAN-D4": 12.08, "B2GP-PLYP-D3(BJ)": 11.95, "CCSD(T)": 12.07}, {"member": "e⁻ + AlCl2(NSi2H6) → AlCl(NSi2H6)⁺ (rearranged) + Cl + 2 e⁻ (X = NSi2H6, disilylamido)", "note": "AlCl(NSi2H6)⁺ has 1 new Al–Si contact at a bonding distance (2.48 Å). So this value isn't comparable with an intact ion's.", "ωB97M-V": 11.86, "PBE0-D3(BJ)": 11.79, "r²SCAN-D4": 11.88, "B2GP-PLYP-D3(BJ)": 11.81, "CCSD(T)": 11.88}, {"member": "e⁻ + AlCl2(hmds) → AlCl(hmds)⁺ (rearranged) + Cl + 2 e⁻ (X = hmds, bis(trimethylsilyl)amido)", "note": "AlCl(hmds)⁺ has 1 new Al–Si contact at a bonding distance (2.49 Å) and 1 new Al–C contact at a bonding distance (2.07 Å). So this value isn't comparable with an intact ion's.", "ωB97M-V": 11.05, "PBE0-D3(BJ)": 10.96, "r²SCAN-D4": 11.01, "B2GP-PLYP-D3(BJ)": 11.04}, {"member": "e⁻ + AlCl2(OH) → AlCl(OH)⁺ + Cl + 2 e⁻ (X = OH, hydroxo)", "ωB97M-V": 12.54, "PBE0-D3(BJ)": 12.56, "r²SCAN-D4": 12.63, "B2GP-PLYP-D3(BJ)": 12.49, "CCSD(T)": 12.58}, {"member": "e⁻ + AlCl2(OMe) → AlCl(OMe)⁺ + Cl + 2 e⁻ (X = OMe, methoxo)", "ωB97M-V": 12.32, "PBE0-D3(BJ)": 12.33, "r²SCAN-D4": 12.4, "B2GP-PLYP-D3(BJ)": 12.24, "CCSD(T)": 12.34}, {"member": "e⁻ + AlCl2(OEt) → AlCl(OEt)⁺ + Cl + 2 e⁻ (X = OEt, ethoxo)", "ωB97M-V": 12.18, "PBE0-D3(BJ)": 12.13, "r²SCAN-D4": 12.19, "B2GP-PLYP-D3(BJ)": 12.2, "CCSD(T)": 12.26}, {"member": "e⁻ + AlCl2(OiPr) → AlCl(OiPr)⁺ (rearranged) + Cl + 2 e⁻ (X = OiPr, isopropoxo)", "note": "AlCl(OiPr)⁺ has 1 new Al–C contact at a bonding distance (2.23 Å). So this value isn't comparable with an intact ion's.", "ωB97M-V": 12.06, "PBE0-D3(BJ)": 11.99, "r²SCAN-D4": 12.06, "B2GP-PLYP-D3(BJ)": 12.07, "CCSD(T)": 12.14}, {"member": "e⁻ + AlCl2(OtBu) → AlCl(OtBu)⁺ (rearranged) + Cl + 2 e⁻ (X = OtBu, tert-butoxo)", "note": "AlCl(OtBu)⁺ has 1 new Al–C contact at a bonding distance (2.20 Å). So this value isn't comparable with an intact ion's.", "ωB97M-V": 11.96, "PBE0-D3(BJ)": 11.89, "r²SCAN-D4": 11.95, "B2GP-PLYP-D3(BJ)": 11.97, "CCSD(T)": 12.04}, {"member": "e⁻ + AlCl2(OCH2CF3) → AlCl(OCH2CF3)⁺ (rearranged) + Cl + 2 e⁻ (X = OCH2CF3, 2,2,2-trifluoroethoxo)", "note": "AlCl(OCH2CF3)⁺ has 1 stretched or broken C–F bond (3.03 Å) and 1 new Al–F contact at a bonding distance (1.65 Å). So this value isn't comparable with an intact ion's.", "ωB97M-V": 11.72, "PBE0-D3(BJ)": 11.71, "r²SCAN-D4": 11.69, "B2GP-PLYP-D3(BJ)": 11.63, "CCSD(T)": 11.75}, {"member": "e⁻ + AlCl2(OPh) → AlCl(OPh)⁺ + Cl + 2 e⁻ (X = OPh, phenoxo)", "ωB97M-V": 12.42, "PBE0-D3(BJ)": 12.42, "r²SCAN-D4": 12.49, "B2GP-PLYP-D3(BJ)": 12.34, "CCSD(T)": 12.44}, {"member": "e⁻ + AlCl2(OSiH3) → AlCl(OSiH3)⁺ + Cl + 2 e⁻ (X = OSiH3, siloxo)", "ωB97M-V": 12.43, "PBE0-D3(BJ)": 12.43, "r²SCAN-D4": 12.53, "B2GP-PLYP-D3(BJ)": 12.36, "CCSD(T)": 12.46}, {"member": "e⁻ + AlCl2(OSiMe3) → AlCl(OSiMe3)⁺ (rearranged) + Cl + 2 e⁻ (X = OSiMe3, trimethylsiloxo)", "note": "AlCl(OSiMe3)⁺ has 1 new Al–C contact at a bonding distance (2.04 Å) and 1 new Al–Si contact at a bonding distance (2.47 Å). So this value isn't comparable with an intact ion's.", "ωB97M-V": 11.73, "PBE0-D3(BJ)": 11.64, "r²SCAN-D4": 11.72, "B2GP-PLYP-D3(BJ)": 11.78, "CCSD(T)": 11.87}, {"member": "e⁻ + AlCl2(SH) → AlCl(SH)⁺ + Cl + 2 e⁻ (X = SH, sulfanyl)", "ωB97M-V": 12.41, "PBE0-D3(BJ)": 12.41, "r²SCAN-D4": 12.5, "B2GP-PLYP-D3(BJ)": 12.36, "CCSD(T)": 12.46}, {"member": "e⁻ + AlCl2(SMe) → AlCl(SMe)⁺ + Cl + 2 e⁻ (X = SMe, methanethiolato)", "ωB97M-V": 12.21, "PBE0-D3(BJ)": 12.19, "r²SCAN-D4": 12.27, "B2GP-PLYP-D3(BJ)": 12.15, "CCSD(T)": 12.26}, {"member": "e⁻ + AlCl2(StBu) → AlCl(StBu)⁺ (rearranged) + Cl + 2 e⁻ (X = StBu, tert-butanethiolato)", "note": "AlCl(StBu)⁺ has 1 new Al–C contact at a bonding distance (2.23 Å). So this value isn't comparable with an intact ion's.", "ωB97M-V": 11.57, "PBE0-D3(BJ)": 11.51, "r²SCAN-D4": 11.58, "B2GP-PLYP-D3(BJ)": 11.58, "CCSD(T)": 11.66}, {"member": "e⁻ + AlCl2(hfac) → AlCl(hfac)⁺ + Cl + 2 e⁻ (X = hfac, hexafluoroacetylacetonato)", "ωB97M-V": 11.82, "PBE0-D3(BJ)": 11.81, "r²SCAN-D4": 11.88, "B2GP-PLYP-D3(BJ)": 11.79}, {"member": "e⁻ + AlCl2(Me-amd) → AlCl(Me-amd)⁺ + Cl + 2 e⁻ (X = Me-amd, N,N'-dimethylacetamidinato)", "ωB97M-V": 10.85, "PBE0-D3(BJ)": 10.84, "r²SCAN-D4": 10.91, "B2GP-PLYP-D3(BJ)": 10.81, "CCSD(T)": 10.9}, {"member": "e⁻ + AlCl2(iPr-amd) → AlCl(iPr-amd)⁺ + Cl + 2 e⁻ (X = iPr-amd, N,N'-diisopropylacetamidinato)", "ωB97M-V": 10.74, "PBE0-D3(BJ)": 10.71, "r²SCAN-D4": 10.79, "B2GP-PLYP-D3(BJ)": 10.69}, {"member": "e⁻ + AlCl2(dmae) → AlCl(dmae)⁺ + Cl + 2 e⁻ (X = dmae, 2-dimethylaminoethoxo)", "ωB97M-V": 10.99, "PBE0-D3(BJ)": 10.94, "r²SCAN-D4": 11.01, "B2GP-PLYP-D3(BJ)": 10.91, "CCSD(T)": 11.0}, {"member": "e⁻ + AlCl2(dmp) → AlCl(dmp)⁺ + Cl + 2 e⁻ (X = dmp, 3-dimethylaminopropyl)", "ωB97M-V": 10.67, "PBE0-D3(BJ)": 10.61, "r²SCAN-D4": 10.69, "B2GP-PLYP-D3(BJ)": 10.6, "CCSD(T)": 10.71}], "agreement": {"margin": 0.05, "all methods": {"on_each_member's_sign": {"agree": 47, "disagree": 0}, "on_each_pair's_order": {"agree": 989, "disagree": 13, "too_close_to_tell": 79}}, "PBE0-D3(BJ) against ωB97M-V": {"on_each_member's_sign": {"agree": 47, "disagree": 0}, "on_each_pair's_order": {"agree": 1017, "disagree": 2, "too_close_to_tell": 62}, "mean_difference": -0.0189, "mean_absolute_difference_as_percent_of_the_mean_size": 0.4, "mean_absolute_difference_in_changes_between_members_as_percent_of_their_mean_size": 8.5}, "r²SCAN-D4 against ωB97M-V": {"on_each_member's_sign": {"agree": 47, "disagree": 0}, "on_each_pair's_order": {"agree": 1015, "disagree": 3, "too_close_to_tell": 63}, "mean_difference": 0.0596, "mean_absolute_difference_as_percent_of_the_mean_size": 0.6, "mean_absolute_difference_in_changes_between_members_as_percent_of_their_mean_size": 10.5}, "B2GP-PLYP-D3(BJ) against ωB97M-V": {"on_each_member's_sign": {"agree": 47, "disagree": 0}, "on_each_pair's_order": {"agree": 1010, "disagree": 1, "too_close_to_tell": 70}, "mean_difference": -0.0317, "mean_absolute_difference_as_percent_of_the_mean_size": 0.4, "mean_absolute_difference_in_changes_between_members_as_percent_of_their_mean_size": 7.1}, "CCSD(T) against ωB97M-V": {"on_each_member's_sign": {"agree": 43, "disagree": 0}, "on_each_pair's_order": {"agree": 850, "disagree": 2, "too_close_to_tell": 51}, "mean_difference": 0.0626, "mean_absolute_difference_as_percent_of_the_mean_size": 0.6, "mean_absolute_difference_in_changes_between_members_as_percent_of_their_mean_size": 7.3}}}, {"quantity": "the threshold at 0 K of dissociative attachment, with the electron on what remains, in eV", "methods_and_checks": ["A threshold is the least energy that an electron has to bring for the parts at rest, with no barrier or resonance calculated, and a negative one means that the step gives out energy. Single points in PySCF, in a triple-zeta basis with diffuse functions (quadruple zeta for CCSD(T)), on ωB97X-D3(BJ) structures, with a shared spin–orbit shift and, unless the value is vertical, zero-point energy. A member may never have been made. Each ion has the lowest form that any start reached. Other isomers weren't searched for, and may lie lower. Thresholds of attachment aren't checked against measurements."], "members": [{"member": "e⁻ + AlCpCl2 → AlCpCl⁻ (rearranged) + Cl (X = Cp)", "note": "AlCpCl⁻ has 3 stretched or broken Al–C bonds (2.88, 3.09 Å). So this value isn't comparable with an intact ion's.", "ωB97M-V": 2.98, "PBE0-D3(BJ)": 3.03, "r²SCAN-D4": 3.2, "B2GP-PLYP-D3(BJ)": 2.95, "CCSD(T)": 2.97}, {"member": "e⁻ + AlHCl2 → AlHCl⁻ + Cl (X = H)", "ωB97M-V": 3.47, "PBE0-D3(BJ)": 3.43, "r²SCAN-D4": 3.58, "B2GP-PLYP-D3(BJ)": 3.52, "CCSD(T)": 3.45}, {"member": "e⁻ + AlMeCl2 → AlMeCl⁻ + Cl (X = Me)", "ωB97M-V": 3.59, "PBE0-D3(BJ)": 3.56, "r²SCAN-D4": 3.71, "B2GP-PLYP-D3(BJ)": 3.61, "CCSD(T)": 3.53}, {"member": "e⁻ + AlEtCl2 → AlEtCl⁻ + Cl (X = Et)", "ωB97M-V": 3.56, "PBE0-D3(BJ)": 3.53, "r²SCAN-D4": 3.67, "B2GP-PLYP-D3(BJ)": 3.58, "CCSD(T)": 3.49}, {"member": "e⁻ + Al(nPr)Cl2 → Al(nPr)Cl⁻ + Cl (X = nPr, propyl)", "ωB97M-V": 3.57, "PBE0-D3(BJ)": 3.55, "r²SCAN-D4": 3.69, "B2GP-PLYP-D3(BJ)": 3.58, "CCSD(T)": 3.5}, {"member": "e⁻ + Al(iPr)Cl2 → Al(iPr)Cl⁻ + Cl (X = iPr, isopropyl)", "ωB97M-V": 3.5, "PBE0-D3(BJ)": 3.48, "r²SCAN-D4": 3.61, "B2GP-PLYP-D3(BJ)": 3.51, "CCSD(T)": 3.44}, {"member": "e⁻ + Al(CH2tBu)Cl2 → Al(CH2tBu)Cl⁻ + Cl (X = CH2tBu, neopentyl)", "ωB97M-V": 3.54, "PBE0-D3(BJ)": 3.51, "r²SCAN-D4": 3.62, "B2GP-PLYP-D3(BJ)": 3.54, "CCSD(T)": 3.44}, {"member": "e⁻ + Al(CH2SiMe3)Cl2 → Al(CH2SiMe3)Cl⁻ + Cl (X = CH2SiMe3, trimethylsilylmethyl)", "ωB97M-V": 3.46, "PBE0-D3(BJ)": 3.45, "r²SCAN-D4": 3.58, "B2GP-PLYP-D3(BJ)": 3.47, "CCSD(T)": 3.37}, {"member": "e⁻ + Al(CH2Ph)Cl2 → Al(CH2Ph)Cl⁻ + Cl (X = CH2Ph, benzyl)", "ωB97M-V": 3.23, "PBE0-D3(BJ)": 3.19, "r²SCAN-D4": 3.31, "B2GP-PLYP-D3(BJ)": 3.24, "CCSD(T)": 3.18}, {"member": "e⁻ + Al(CF3)Cl2 → Al(CF3)Cl⁻ + Cl (X = CF3, trifluoromethyl)", "ωB97M-V": 2.55, "PBE0-D3(BJ)": 2.59, "r²SCAN-D4": 2.73, "B2GP-PLYP-D3(BJ)": 2.58, "CCSD(T)": 2.52}, {"member": "e⁻ + Al(vinyl)Cl2 → Al(vinyl)Cl⁻ + Cl (X = vinyl, vinyl)", "ωB97M-V": 3.45, "PBE0-D3(BJ)": 3.43, "r²SCAN-D4": 3.58, "B2GP-PLYP-D3(BJ)": 3.48, "CCSD(T)": 3.41}, {"member": "e⁻ + AlPhCl2 → AlPhCl⁻ + Cl (X = Ph)", "ωB97M-V": 3.35, "PBE0-D3(BJ)": 3.34, "r²SCAN-D4": 3.49, "B2GP-PLYP-D3(BJ)": 3.38, "CCSD(T)": 3.29}, {"member": "e⁻ + Al(SiH3)Cl2 → Al(SiH3)Cl⁻ + Cl (X = SiH3, silyl)", "ωB97M-V": 3.08, "PBE0-D3(BJ)": 3.08, "r²SCAN-D4": 3.23, "B2GP-PLYP-D3(BJ)": 3.16, "CCSD(T)": 3.09}, {"member": "e⁻ + Al(SiMe3)Cl2 → Al(SiMe3)Cl⁻ + Cl (X = SiMe3, trimethylsilyl)", "ωB97M-V": 3.47, "PBE0-D3(BJ)": 3.48, "r²SCAN-D4": 3.61, "B2GP-PLYP-D3(BJ)": 3.5, "CCSD(T)": 3.41}, {"member": "e⁻ + Al(SiCl3)Cl2 → Al(SiCl3)Cl⁻ + Cl (X = SiCl3, trichlorosilyl)", "ωB97M-V": 2.16, "PBE0-D3(BJ)": 2.22, "r²SCAN-D4": 2.38, "B2GP-PLYP-D3(BJ)": 2.26, "CCSD(T)": 2.24}, {"member": "e⁻ + Al(GeH3)Cl2 → Al(GeH3)Cl⁻ + Cl (X = GeH3, germyl)", "ωB97M-V": 2.94, "PBE0-D3(BJ)": 2.94, "r²SCAN-D4": 3.07, "B2GP-PLYP-D3(BJ)": 3.0, "CCSD(T)": 2.95}, {"member": "e⁻ + AlFCl2 → AlFCl⁻ + Cl (X = F)", "ωB97M-V": 2.75, "PBE0-D3(BJ)": 2.74, "r²SCAN-D4": 2.93, "B2GP-PLYP-D3(BJ)": 2.81, "CCSD(T)": 2.78}, {"member": "e⁻ + AlCl3 → AlCl2⁻ + Cl (X = Cl)", "ωB97M-V": 2.58, "PBE0-D3(BJ)": 2.58, "r²SCAN-D4": 2.77, "B2GP-PLYP-D3(BJ)": 2.63, "CCSD(T)": 2.62}, {"member": "e⁻ + AlCl2Br → AlClBr⁻ + Cl (X = Br)", "ωB97M-V": 2.46, "PBE0-D3(BJ)": 2.47, "r²SCAN-D4": 2.66, "B2GP-PLYP-D3(BJ)": 2.52, "CCSD(T)": 2.5}, {"member": "e⁻ + AlCl2(NCO) → AlCl(NCO)⁻ + Cl (X = NCO, isocyanato)", "ωB97M-V": 2.66, "PBE0-D3(BJ)": 2.65, "r²SCAN-D4": 2.82, "B2GP-PLYP-D3(BJ)": 2.69, "CCSD(T)": 2.62}, {"member": "e⁻ + AlCl2(NH2) → AlCl(NH2)⁻ + Cl (X = NH2, amido)", "ωB97M-V": 3.39, "PBE0-D3(BJ)": 3.37, "r²SCAN-D4": 3.51, "B2GP-PLYP-D3(BJ)": 3.42, "CCSD(T)": 3.37}, {"member": "e⁻ + AlCl2(NHMe) → AlCl(NHMe)⁻ + Cl (X = NHMe, methylamido)", "ωB97M-V": 3.37, "PBE0-D3(BJ)": 3.34, "r²SCAN-D4": 3.48, "B2GP-PLYP-D3(BJ)": 3.41, "CCSD(T)": 3.35}, {"member": "e⁻ + AlCl2(NHtBu) → AlCl(NHtBu)⁻ + Cl (X = NHtBu, tert-butylamido)", "ωB97M-V": 3.35, "PBE0-D3(BJ)": 3.33, "r²SCAN-D4": 3.46, "B2GP-PLYP-D3(BJ)": 3.4, "CCSD(T)": 3.32}, {"member": "e⁻ + AlCl2(NMe2) → AlCl(NMe2)⁻ + Cl (X = NMe2, dimethylamido)", "ωB97M-V": 3.35, "PBE0-D3(BJ)": 3.31, "r²SCAN-D4": 3.45, "B2GP-PLYP-D3(BJ)": 3.4, "CCSD(T)": 3.33}, {"member": "e⁻ + AlCl2(NEtMe) → AlCl(NEtMe)⁻ + Cl (X = NEtMe, ethylmethylamido)", "ωB97M-V": 3.34, "PBE0-D3(BJ)": 3.31, "r²SCAN-D4": 3.44, "B2GP-PLYP-D3(BJ)": 3.39, "CCSD(T)": 3.32}, {"member": "e⁻ + AlCl2(NEt2) → AlCl(NEt2)⁻ + Cl (X = NEt2, diethylamido)", "ωB97M-V": 3.33, "PBE0-D3(BJ)": 3.31, "r²SCAN-D4": 3.44, "B2GP-PLYP-D3(BJ)": 3.39, "CCSD(T)": 3.31}, {"member": "e⁻ + AlCl2(NiPr2) → AlCl(NiPr2)⁻ + Cl (X = NiPr2, diisopropylamido)", "ωB97M-V": 3.37, "PBE0-D3(BJ)": 3.35, "r²SCAN-D4": 3.47, "B2GP-PLYP-D3(BJ)": 3.42}, {"member": "e⁻ + AlCl2(NC4H8) → AlCl(NC4H8)⁻ + Cl (X = NC4H8, pyrrolidino)", "ωB97M-V": 3.33, "PBE0-D3(BJ)": 3.3, "r²SCAN-D4": 3.43, "B2GP-PLYP-D3(BJ)": 3.38, "CCSD(T)": 3.3}, {"member": "e⁻ + AlCl2(NSi2H6) → AlCl(NSi2H6)⁻ + Cl (X = NSi2H6, disilylamido)", "ωB97M-V": 2.81, "PBE0-D3(BJ)": 2.8, "r²SCAN-D4": 2.93, "B2GP-PLYP-D3(BJ)": 2.89, "CCSD(T)": 2.8}, {"member": "e⁻ + AlCl2(hmds) → AlCl(hmds)⁻ + Cl (X = hmds, bis(trimethylsilyl)amido)", "ωB97M-V": 3.24, "PBE0-D3(BJ)": 3.29, "r²SCAN-D4": 3.4, "B2GP-PLYP-D3(BJ)": 3.29}, {"member": "e⁻ + AlCl2(OH) → AlCl(OH)⁻ + Cl (X = OH, hydroxo)", "ωB97M-V": 3.04, "PBE0-D3(BJ)": 3.03, "r²SCAN-D4": 3.21, "B2GP-PLYP-D3(BJ)": 3.1, "CCSD(T)": 3.06}, {"member": "e⁻ + AlCl2(OMe) → AlCl(OMe)⁻ + Cl (X = OMe, methoxo)", "ωB97M-V": 3.05, "PBE0-D3(BJ)": 3.03, "r²SCAN-D4": 3.2, "B2GP-PLYP-D3(BJ)": 3.12, "CCSD(T)": 3.07}, {"member": "e⁻ + AlCl2(OEt) → AlCl(OEt)⁻ + Cl (X = OEt, ethoxo)", "ωB97M-V": 3.04, "PBE0-D3(BJ)": 3.03, "r²SCAN-D4": 3.2, "B2GP-PLYP-D3(BJ)": 3.11, "CCSD(T)": 3.05}, {"member": "e⁻ + AlCl2(OiPr) → AlCl(OiPr)⁻ + Cl (X = OiPr, isopropoxo)", "ωB97M-V": 3.03, "PBE0-D3(BJ)": 3.03, "r²SCAN-D4": 3.18, "B2GP-PLYP-D3(BJ)": 3.09, "CCSD(T)": 3.02}, {"member": "e⁻ + AlCl2(OtBu) → AlCl(OtBu)⁻ + Cl (X = OtBu, tert-butoxo)", "ωB97M-V": 3.08, "PBE0-D3(BJ)": 3.07, "r²SCAN-D4": 3.23, "B2GP-PLYP-D3(BJ)": 3.14, "CCSD(T)": 3.08}, {"member": "e⁻ + AlCl2(OCH2CF3) → AlCl(OCH2CF3)⁻ + Cl (X = OCH2CF3, 2,2,2-trifluoroethoxo)", "ωB97M-V": 2.76, "PBE0-D3(BJ)": 2.72, "r²SCAN-D4": 2.94, "B2GP-PLYP-D3(BJ)": 2.77, "CCSD(T)": 2.75}, {"member": "e⁻ + AlCl2(OPh) → AlCl(OPh)⁻ + Cl (X = OPh, phenoxo)", "ωB97M-V": 2.71, "PBE0-D3(BJ)": 2.69, "r²SCAN-D4": 2.84, "B2GP-PLYP-D3(BJ)": 2.76, "CCSD(T)": 2.71}, {"member": "e⁻ + AlCl2(OSiH3) → AlCl(OSiH3)⁻ + Cl (X = OSiH3, siloxo)", "ωB97M-V": 2.83, "PBE0-D3(BJ)": 2.83, "r²SCAN-D4": 2.99, "B2GP-PLYP-D3(BJ)": 2.91, "CCSD(T)": 2.86}, {"member": "e⁻ + AlCl2(OSiMe3) → AlCl(OSiMe3)⁻ + Cl (X = OSiMe3, trimethylsiloxo)", "ωB97M-V": 2.95, "PBE0-D3(BJ)": 2.96, "r²SCAN-D4": 3.12, "B2GP-PLYP-D3(BJ)": 3.01, "CCSD(T)": 2.94}, {"member": "e⁻ + AlCl2(SH) → AlCl(SH)⁻ + Cl (X = SH, sulfanyl)", "ωB97M-V": 2.82, "PBE0-D3(BJ)": 2.81, "r²SCAN-D4": 2.97, "B2GP-PLYP-D3(BJ)": 2.85, "CCSD(T)": 2.82}, {"member": "e⁻ + AlCl2(SMe) → AlCl(SMe)⁻ + Cl (X = SMe, methanethiolato)", "ωB97M-V": 2.9, "PBE0-D3(BJ)": 2.89, "r²SCAN-D4": 3.05, "B2GP-PLYP-D3(BJ)": 2.93, "CCSD(T)": 2.89}, {"member": "e⁻ + AlCl2(StBu) → AlCl(StBu)⁻ + Cl (X = StBu, tert-butanethiolato)", "ωB97M-V": 2.93, "PBE0-D3(BJ)": 2.93, "r²SCAN-D4": 3.07, "B2GP-PLYP-D3(BJ)": 2.97, "CCSD(T)": 2.91}, {"member": "e⁻ + AlCl2(hfac) → AlCl(hfac)⁻ + Cl (X = hfac, hexafluoroacetylacetonato)", "note": "The methods disagree on the spin of AlCl(hfac)⁻: the singlet is lower in ωB97M-V, by up to 0.04 eV. The relaxed AlCl(hfac)⁻ is taken as the triplet in every method.", "ωB97M-V": 2.8, "PBE0-D3(BJ)": 2.49, "r²SCAN-D4": 2.5, "B2GP-PLYP-D3(BJ)": 2.71}, {"member": "e⁻ + AlCl2(Me-amd) → AlCl(Me-amd)⁻ + Cl (X = Me-amd, N,N'-dimethylacetamidinato)", "ωB97M-V": 4.43, "PBE0-D3(BJ)": 4.47, "r²SCAN-D4": 4.57, "B2GP-PLYP-D3(BJ)": 4.53, "CCSD(T)": 4.44}, {"member": "e⁻ + AlCl2(iPr-amd) → AlCl(iPr-amd)⁻ + Cl (X = iPr-amd, N,N'-diisopropylacetamidinato)", "ωB97M-V": 4.45, "PBE0-D3(BJ)": 4.45, "r²SCAN-D4": 4.52, "B2GP-PLYP-D3(BJ)": 4.52}, {"member": "e⁻ + AlCl2(dmae) → AlCl(dmae)⁻ + Cl (X = dmae, 2-dimethylaminoethoxo)", "ωB97M-V": 4.33, "PBE0-D3(BJ)": 4.33, "r²SCAN-D4": 4.46, "B2GP-PLYP-D3(BJ)": 4.44, "CCSD(T)": 4.39}, {"member": "e⁻ + AlCl2(dmp) → AlCl(dmp)⁻ + Cl (X = dmp, 3-dimethylaminopropyl)", "ωB97M-V": 4.68, "PBE0-D3(BJ)": 4.66, "r²SCAN-D4": 4.76, "B2GP-PLYP-D3(BJ)": 4.76, "CCSD(T)": 4.65}], "agreement": {"margin": 0.05, "all methods": {"on_each_member's_sign": {"agree": 47, "disagree": 0}, "on_each_pair's_order": {"agree": 942, "disagree": 6, "too_close_to_tell": 133}}, "PBE0-D3(BJ) against ωB97M-V": {"on_each_member's_sign": {"agree": 47, "disagree": 0}, "on_each_pair's_order": {"agree": 969, "disagree": 4, "too_close_to_tell": 108}, "mean_difference": -0.0145, "mean_absolute_difference_as_percent_of_the_mean_size": 0.8, "mean_absolute_difference_in_changes_between_members_as_percent_of_their_mean_size": 6.7}, "r²SCAN-D4 against ωB97M-V": {"on_each_member's_sign": {"agree": 47, "disagree": 0}, "on_each_pair's_order": {"agree": 966, "disagree": 5, "too_close_to_tell": 110}, "mean_difference": 0.128, "mean_absolute_difference_as_percent_of_the_mean_size": 4.4, "mean_absolute_difference_in_changes_between_members_as_percent_of_their_mean_size": 10.4}, "B2GP-PLYP-D3(BJ) against ωB97M-V": {"on_each_member's_sign": {"agree": 47, "disagree": 0}, "on_each_pair's_order": {"agree": 976, "disagree": 0, "too_close_to_tell": 105}, "mean_difference": 0.0438, "mean_absolute_difference_as_percent_of_the_mean_size": 1.5, "mean_absolute_difference_in_changes_between_members_as_percent_of_their_mean_size": 6.6}, "CCSD(T) against ωB97M-V": {"on_each_member's_sign": {"agree": 43, "disagree": 0}, "on_each_pair's_order": {"agree": 806, "disagree": 0, "too_close_to_tell": 97}, "mean_difference": -0.0153, "mean_absolute_difference_as_percent_of_the_mean_size": 1.0, "mean_absolute_difference_in_changes_between_members_as_percent_of_their_mean_size": 8.0}}}]}